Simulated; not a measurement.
{"formula": "Cr2Rh8Pt", "space_group": "C2/m", "property": "relaxed structure and formation energy", "method": {"name": "r²SCAN", "program": "dft", "known_error": "On magnetic metals in our tests, it missed measured formation enthalpies by 0.08 eV per atom and volumes by 2% on average. Its competing phases and elements may have used any of our builds. Put on one zero, their energies agreed within 0.13 meV per atom in nine of ten, but about one magnetic run in fifty ended in another state."}, "notes": ["A learned potential took the relaxation's first steps, and DFT finished it. No distortion of lower symmetry was looked for, except any that an order of spins or orbitals brings, so the crystal may be unstable against one.", "The values with spin–orbit coupling rest on a further run, with no atom moved and the spins started along c. All the others leave it out.", "The hull is built from a list of measured and predicted phases of these elements, in the same method. Most of those were relaxed by a learned potential and then loosely by DFT, which in a few left the potential's cell as it was.", "In our tests the cohesive energies of 22 transition metals missed by 0.4 eV per atom on average, and a compound carries its elements' errors in proportion.", "The states at the Fermi level are averaged over about 0.1 eV.", "A label such as Rh1 counts that element's sites, in the structure's order.", "The formation energy is relative to antiferromagnetic bcc Cr, fcc Rh and fcc Pt.", "Our list of phases has no other structure of this formula, so none was compared.", "r²SCAN puts the magnetic metals Cr, Fe and Co too low in energy beside many of their compounds, so one that has been made can seem unstable, most of all where that element is among its competing phases. In our tests, the formation energies of CoSb, Co₂P, Zr₂Co, HfCo₂, FeGe, FeSi and Cr₃Si lay about 0.1 to 0.2 eV per atom above measured ones, but those of Pt's alloys with Cr or Fe (CrPt₃, FePt, FePt₃ and Fe₃Pt) lay about as far below.", "r²SCAN can give a metal moments that are too large, or that the real one lacks, and can choose the wrong order."], "values": {"formation_energy_eV_per_atom": -0.094, "energy_above_hull_meV_per_atom": 49, "cohesive_energy_eV_per_atom": 5.2, "band_gap_eV": 0.0, "states_at_fermi_level_per_eV_per_atom": 1.04, "unenhanced_sommerfeld_coefficient_mJ_per_K2_per_mol_of_atoms": 2.45, "density_g_per_cm3": 12.33, "volume_Å3_per_atom": 13.74, "magnetic_order": "antiferromagnetic", "kind_of_order_is_decided_in_this_method": true, "net_moment_μB_per_formula_unit": 0.0, "formation_energy_with_spin_orbit_eV_per_atom": -0.094, "band_gap_with_spin_orbit_eV": 0.0, "states_at_fermi_level_with_spin_orbit_per_eV_per_atom": 1.04, "dimensions_of_bonding": 3, "is_polar": false, "nearest_neighbours_Å": {"Cr–Rh": 2.63, "Rh–Rh": 2.64, "Rh–Pt": 2.7}, "neighbours": {"Cr": "10 Rh at 2.63 to 2.67 Å and 2 Cr at 2.73 Å [cuboctahedron]", "Rh1": "3 Cr (1 at 2.64 and 2 at 2.66 Å), 8 Rh at 2.66 to 2.80 Å and 1 Pt at 2.70 Å [cuboctahedron]", "Rh2": "8 Rh at 2.64 to 2.72 Å, 3 Cr (1 at 2.66 and 2 at 2.67 Å) and 1 Pt at 2.70 Å [cuboctahedron]", "Rh3": "3 Cr (2 at 2.63 and 1 at 2.65 Å), 7 Rh at 2.64 to 2.77 Å and 2 Pt at 2.74 Å [cuboctahedron]", "Rh4": "1 Cr at 2.63 Å, 9 Rh at 2.65 to 2.77 Å and 2 Pt at 2.73 Å [cuboctahedron]", "Pt": "12 Rh (4 at 2.70, 4 at 2.73 and 4 at 2.74 Å) [cuboctahedron]"}, "shortest_distances_of_other_pairs_Å": {"Cr–Pt": 3.77, "Pt–Pt": 3.81}, "lowest_mixture_of_other_formulas": [{"formula": "Rh", "share_of_atoms": 0.455}, {"formula": "CrRh3", "space_group": "Pm-3m", "share_of_atoms": 0.364, "formation_energy_eV_per_atom": -0.155, "structure_is_from": "the Materials Project"}, {"formula": "CrPt", "space_group": "P4/mmm", "share_of_atoms": 0.182, "formation_energy_eV_per_atom": -0.477, "structure_is_from": "the Materials Project"}], "energy_above_that_mixture_meV_per_atom": 49}, "structure": {"cell": {"a": 13.678, "b": 3.81, "c": 6.02, "beta": 105.51}, "sites": [["Cr", "4i", 0.2724, 0, 0.3587], ["Rh", "4i", 0.0954, 0, 0.4557], ["Rh", "4i", 0.1824, 0, 0.9077], ["Rh", "4i", 0.359, 0, 0.8087], ["Rh", "4i", 0.4522, 0, 0.2774], ["Pt", "2a", 0, 0, 0]], "relaxed_in": "r²SCAN", "before_relaxation": {"source": "a calculated one from the Alexandria database", "space_group": "C2/m", "cell": {"a": 13.747, "b": 3.824, "c": 6.072, "beta": 105.8}, "sites": [["Cr", "4i", 0.2738, 0, 0.3532], ["Rh", "4i", 0.0994, 0, 0.4595], ["Rh", "4i", 0.1828, 0, 0.9064], ["Rh", "4i", 0.3558, 0, 0.8004], ["Rh", "4i", 0.4521, 0, 0.2768], ["Pt", "2a", 0, 0, 0]]}}, "run_times": {"relaxation_and_ground_state": ["The learned potential PET-OMat, first guess at the structure, which DFT may not use (11 atoms): 9 s on 4 vCPUs (AMD EPYC).", "r²SCAN single point (11 atoms, 72 k-points, spin-polarised): 58 s on 4 vCPUs (Intel Xeon).", "r²SCAN single point (11 atoms, 336 k-points, spin-polarised, light settings): 25 s on 16 vCPUs (AMD EPYC).", "r²SCAN relaxation, 3 runs (spin-polarised, 6 steps): from 38 s to 1.9 min (both of those: 11 atoms, 240 k-points) on 16 vCPUs (Intel Xeon), summing to 3.3 min.", "r²SCAN single point (11 atoms, 336 k-points, light settings): 23 s on 4 vCPUs (Intel Xeon).", "r²SCAN single point, 18 runs (spin-polarised): from 8 s (11 atoms, 360 k-points, light settings) to 61 s (22 atoms, 168 k-points, light settings) on 16 vCPUs, summing to 8.2 min.", "r²SCAN single point with band energies (11 atoms, 588 k-points, bands at 404 k-points, spin-polarised): 1.8 min on 16 vCPUs (Intel Xeon).", "r²SCAN single point with density of states (11 atoms, 135 k-points, 1,080-point k-mesh for the density of states, spin-polarised): 54 s on 16 vCPUs (Intel Xeon).", "r²SCAN+SOC single point with density of states (11 atoms, 135 k-points, 1,080-point k-mesh for the density of states): 1.7 min on 16 vCPUs (AMD EPYC).", "Together these used 4.5 vCPU-hours."]}}